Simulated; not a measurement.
{"property": "migration barrier, by several methods", "host": "HfSiO4", "host_structure": "zircon-type", "defect": "interstitial B", "charge": 3, "unpaired_electrons": 0, "definition": "The highest point of the lowest path that was found on which the guest can travel without end in at least one direction, counted from the defect's lowest form (a form is a relaxed local minimum), at a fixed charge and spin. As for diffusion in equilibrium, the path needn't pass through that form, though a guest that starts there has to get out of it first. The guest may take a host atom's site while that atom stays beside it (within 3.3 Å for the lowest form, unless the path has a lower one, and about 4.7 Å on the way, or 0.3 Å more in the larger cell). It leaves out the energy to form the defect, and any trapping at others. That path is r²SCAN's, for travel along [0 0 1]. A rough first look in r²SCAN tried the charges +3, +1 and −1. This one was taken as the lowest of those over part of the gap. It needn't be the stable one at a given Fermi level.", "in_every_method": "The structures are r²SCAN's, in fixed supercells on the host's r²SCAN lattice, and the other methods' values are at those. A method shares the doubts of those that it builds on. There is no zero-point, thermal or spin–orbit term, and the two functionals have no added dispersion term. The values are for supercells with no spin polarisation, and a state with opposite moments on two parts of the defect can be lower. A charged cell has a uniform background, and no correction, which would nearly cancel in a barrier.", "check_against_measurements": "The only measured barriers of interstitials in oxides were of H, Li and He in TiO₂, SnO₂ and In₂O₃. The methods agreed far better with each other than with those. The search can miss a lower form or path, which no later method would mend, and a measured barrier can include trapping or be along a harder direction.", "methods": [{"method": "r²SCAN", "program": "dft", "how": "Plane-wave PAW DFT, on the host's r²SCAN lattice, with the supercell fixed and all atoms free. Forms were relaxed from many starts and joined by climbing-image elastic bands, in r²SCAN at 420 eV, in 96 sites with one mean-value k-point. The search then went on from its low forms and hops in 324 sites with the Γ point. In all it took 107 relaxations and 90 bands in r²SCAN. r²SCAN's barrier is from single points on the deciding structures, at 520 eV with one mean-value k-point. Those runs were made earlier, and aren't among the times below.", "known_error": "It missed 5 measured barriers in oxides by 0.42 eV on average (at worst 1.16 too low).", "barrier_eV": 0.54}, {"method": "HSE06", "program": "dft", "how": "r²SCAN's value, plus the change from r²SCAN to HSE06 in self-consistent single points, in 96 sites at 520 eV with one mean-value k-point.", "known_error": "It missed 5 measured barriers in oxides by 0.44 eV on average (at worst 1.17 too low).", "barrier_eV": 0.6}, {"method": "RPA+ on r²SCAN's orbitals", "program": "dft", "how": "r²SCAN's value, plus the change from r²SCAN to exact exchange with random-phase correlation and a local short-range correction, evaluated once on r²SCAN's orbitals. That is for the whole cell of 96 sites at 500 eV, without the cores' correlation, at the one k-point (½, ½, 0).", "known_error": "It missed 5 measured barriers in oxides by 0.47 eV on average (at worst 1.16 too low). Another k-point moved its change by up to 0.24 eV in a test with a small gap, and by 0.03 or less in four others.", "barrier_eV": 0.6, "each_run_with_its_scf": ["30.3 minutes on 32 vCPUs, with 29 GiB", "30.0 minutes on 32 vCPUs, with 29 GiB"]}, {"method": "RPA+ on HSE06's orbitals", "program": "dft", "how": "HSE06's value, plus the change from HSE06 to exact exchange with random-phase correlation and a local short-range correction, evaluated once on HSE06's orbitals. That is for the whole cell of 96 sites at 500 eV, without the cores' correlation, at the one k-point (½, ½, 0).", "known_error": "It missed 5 measured barriers in oxides by 0.47 eV on average (at worst 1.16 too low). Other k-points moved its change by up to 0.05 eV in five hops in Si and Ge.", "barrier_eV": 0.61, "each_run_with_its_scf": ["39.0 minutes on 32 vCPUs, with 42 GiB", "39.4 minutes on 32 vCPUs, with 42 GiB"]}, {"method": "CCSD(T) embedded in RPA+", "program": "dft", "how": "The value in RPA+ on HSE06's orbitals, plus the change when coupled cluster with singles, doubles and perturbative triples replaces it for 32 electrons on and around 1 B, 4 O and 1 Si, in the same cell and at the same k-point. It keeps about 8 to 11 virtual natural orbitals for each occupied one, with an MP2 correction for more. The rest of the crystal stays in RPA+.", "known_error": "It missed 5 measured barriers in oxides by 0.46 eV on average (at worst 1.13 too low). A larger region or more virtual orbitals moved it by up to 0.03 eV in five simple closed-shell hops.", "barrier_eV": 0.59, "each_run_with_its_scf_and_rpa": ["70.1 minutes on 32 vCPUs, with 42 GiB", "62.6 minutes on 32 vCPUs, with 42 GiB"]}], "warnings_in_those_runs": {"correlation_precision": "With these settings, the correlated method runs partly below double precision."}, "structures": {"about": "r²SCAN's places in the smaller cell, in Å, of the atoms near the change, at the minimum and then at the saddle, where like atoms are paired by nearness. The saddle needn't lie beside the minimum, so the arrows needn't show a single hop, and an atom's periodic image may be nearer to the guest than the place that is shown. A star marks CCSD(T)'s region.", "unit_cell_ang": [[6.582, 0.0, 0.0], [0.0, 6.582, 0.0], [0.0, 0.0, 5.971]], "supercell_ang": [[-6.582, 6.582, 5.971], [6.582, -6.582, 5.971], [6.582, 6.582, -5.971]], "atoms": ["B* 0.00 0.00 0.00 → -0.34 0.07 -0.38", "O* 1.17 -0.22 0.92 → 1.53 -0.25 1.12", "O* 0.22 -1.17 -0.92 → 0.21 -1.10 -0.89", "O* 0.16 1.37 -0.52 → 0.18 1.37 -0.50", "O* -1.37 -0.16 0.52 → -1.45 -0.12 0.47", "Si* 1.59 -1.58 0.00 → 1.61 -1.47 0.07", "O -1.92 0.58 -1.88 → -1.79 0.53 -1.86", "Hf 1.53 1.92 1.60 → 1.52 1.84 1.60", "Hf 1.48 -1.53 3.09 → 1.50 -1.49 3.03", "O 1.52 -2.70 1.11 → 1.48 -2.71 1.06", "O 1.48 0.60 3.38 → 1.46 0.61 3.43", "Hf -1.96 1.97 0.00 → -2.00 2.03 0.05", "Hf -1.92 -1.53 -1.60 → -1.98 -1.62 -1.63", "O -0.57 1.92 1.88 → -0.60 1.91 1.88", "Si -1.75 -1.50 1.53 → -1.75 -1.49 1.51", "Si 1.51 1.75 -1.53 → 1.53 1.76 -1.54", "O -0.56 -1.57 2.61 → -0.56 -1.52 2.57", "O 2.60 1.81 -0.36 → 2.61 1.83 -0.37", "O 3.50 -1.42 2.52 → 3.56 -1.49 2.57", "O 2.70 -1.51 -1.11 → 2.65 -1.51 -1.12", "O 1.57 0.57 -2.61 → 1.55 0.57 -2.61", "O 3.56 1.81 1.93 → 3.55 1.82 1.92", "O -1.81 -2.60 0.36 → -1.81 -2.59 0.34", "O 4.74 -0.26 0.40 → 4.73 -0.27 0.41"]}, "run_times": ["r²SCAN single point, in the DFT code, 2 runs (97 atoms): 11 to 13 s each on 16 vCPUs (AMD EPYC).", "HSE06 single point, in the DFT code, 2 runs (97 atoms): 53 s each on 16 vCPUs (AMD EPYC).", "RPA+ single point on r²SCAN's orbitals, in the DFT code, 2 runs (97 atoms): 1,803 to 1,821 s each on 32 vCPUs (AMD EPYC).", "RPA+ single point on HSE06's orbitals, in the DFT code, 2 runs (97 atoms): 2,342 to 2,363 s each on 32 vCPUs (AMD EPYC).", "CCSD(T) within RPA+ single point on HSE06's orbitals, in the DFT code, 2 runs (97 atoms): 3,760 to 4,208 s each on 32 vCPUs (AMD EPYC)."]}